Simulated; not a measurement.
{"formula": "Hf2ZrSn", "space_group": "P4/mmm", "property": "electric field gradients and quadrupole couplings", "method": {"name": "r²SCAN", "program": "dft", "known_error": "In our tests on 74 crystals, 83 quadrupole couplings of various elements lay typically 10% from the measured ones, and within 25% four times in five, though small ones can be far off."}, "notes": ["The gradients are for atoms at rest. Vzz is the tensor's principal value of largest size. A coupling is the size of eQVzz/h, for the isotope's tabulated quadrupole moment Q (Stone, IAEA, INDC(NDS)-0833, 2021).", "Spin–orbit coupling is left out, which can move the gradients at and beside Hf and Sn. In our tests it moved some heavy elements' by next to nothing, and Bi's in Bi₂Se₃ by over half."], "caution": "Some of these results are doubtful; see the notes after them.", "structure": {"cell": {"a": 4.449, "c": 4.404}, "sites": [["Hf", "2e", 0, 0.5, 0.5], ["Zr", "1a", 0, 0, 0], ["Sn", "1c", 0.5, 0.5, 0]], "relaxed_in": "r²SCAN", "starting_structure": "a calculated one from the Alexandria database"}, "values": {"sites": {"Hf": {"Vzz_1e21_V_per_m2": -23.3, "asymmetry": 0.12, "Vzz_axis": "at right angles to c", "isotope": "177Hf", "quadrupole_coupling_size_MHz": 1900, "highest_NQR_line_MHz": 406}, "Zr": {"Vzz_1e21_V_per_m2": -8.16, "asymmetry": 0.0, "isotope": "91Zr", "quadrupole_coupling_size_MHz": 34.7, "highest_NQR_line_MHz": 10.4}, "Sn": {"Vzz_1e21_V_per_m2": 1.46, "asymmetry": 0.0}}}, "ground_state": {"method": "r²SCAN", "program": "dft", "energy_above_hull_meV_per_atom": 71, "magnetic_order": "none"}, "notes_on_the_results": {"notes": ["Among the atoms of Hf, Vzz lies along 2 different directions.", "At Zr and Sn, a coarser mesh of k-points may change the gradient by up to a quarter, or by 0.04 × 10²¹ V/m² where it is small."]}, "run_times": {"this_property": ["r²SCAN single point with electric field gradients (4 atoms, 11,552 k-points): 40 s on 16 vCPUs (Intel Xeon).", "r²SCAN single point with electric field gradients (4 atoms, 4,212 k-points): 45 s on 4 vCPUs (Intel Xeon).", "Together these used 14 vCPU-minutes."]}}